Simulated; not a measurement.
{"formula": "TlBr", "space_group": "Pm-3m", "property": "relaxed structure and ground state", "method": {"name": "RPBE", "program": "dft", "in_general": "The crystal is relaxed with density functional theory in a plane-wave PAW code, using RPBE, a GGA functional, with spin. DFT starts from a learned potential's guess (PET-MAD or PET-OMat) where that lies near the starting structure, and from the starting structure too where the guess goes far. A few collinear magnetic orders are tried wherever a moment survives, and the relaxation keeps the starting symmetry unless such an order lowers it. All this is at 0 K, for perfectly ordered crystals, without zero-point energy, spin–orbit coupling, a Hubbard U or long-range dispersion forces.", "caveats": ["Spin–orbit coupling, which is left out, may narrow this gap. In our tests on 202 insulators with thallium, pooled over methods from PBE and r²SCAN to hybrids and G₀W₀, it took 0.15 eV off the gap in the median, and up to 1.0."]}, "values": {"volume_Å3_per_atom": 37.12, "density_g_per_cm3": 6.36, "formation_energy_eV_per_atom": -0.862, "band_gap_eV": 2.39, "least_direct_gap_eV": 2.39, "magnetic_order": "none"}, "structure": {"cell": {"a": 4.203}, "sites": [["Tl", "1a", 0, 0, 0], ["Br", "1b", 0.5, 0.5, 0.5]], "relaxed_in": "RPBE", "starting_structure": "a measured one from the Crystallography Open Database", "before_relaxation": {"space_group": "Pm-3m", "cell": {"a": 3.98}, "sites": [["Tl", "1a", 0, 0, 0], ["Br", "1b", 0.5, 0.5, 0.5]]}}, "measured": ["Measured at an unlisted temperature: a = 3.980 Å (Wyckoff, Crystal Structures, volume 1, 1963; COD 9008825). The relaxed volume is 17.8% larger."], "notes_on_the_results": {"notes": ["Relaxed TlBr: space group Pm-3m, 2 atoms in the primitive cell, 37.12 Å³ per atom, 6.36 g/cm³", "Neighbours: Tl has 8 Br at 3.64 Å [TlBr₈ cube]. Br has 8 Tl at 3.64 Å.", "Formation energy: −0.862 eV per atom, from hcp Tl (space group P6_3/mmc) and solid Br₂ (space group Cmce).", "Magnetism: no moments survive from a start with parallel spins.", "Band gap (RPBE): 2.39 eV, direct, at X. Spin–orbit coupling, which is left out, may narrow this gap. In our tests on 202 insulators with thallium, pooled over methods from PBE and r²SCAN to hybrids and G₀W₀, it took 0.15 eV off the gap in the median, and up to 1.0."]}, "run_times": {"this_calculation": ["RPBE single point (2 atoms, 128 k-points, spin-polarised): 1 s on 4 vCPUs (Intel Xeon).", "RPBE relaxation, 2 runs (2 atoms): 3 s (128 k-points, 8 steps) and 3 s (500 k-points, 4 steps) on 4 vCPUs (Intel Xeon).", "RPBE single point with band energies, 2 runs (2 atoms, 128 k-points): 1 s (bands at 50 k-points) and 1 s (bands at 21 k-points) on 4 vCPUs (Intel Xeon).", "Together these used 36 vCPU-seconds."]}}